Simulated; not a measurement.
{"formula": "Ba2P2O7", "space_group": "Pnma", "property": "band gap", "method": {"name": "HSE06, without phonons or spin–orbit coupling, but for the values that name the coupling", "program": "dft"}, "caution": "The crystal's structure or ground state is in some doubt; see the notes after the results.", "structure": {"cell": {"a": 9.314, "b": 5.622, "c": 13.87}, "sites": [["Ba", "4c", 0.1389, 0.25, 0.0826], ["Ba", "4c", 0.1582, 0.25, 0.7545], ["P", "4c", 0.0472, 0.25, 0.3147], ["P", "4c", 0.2814, 0.25, 0.4569], ["O", "4c", 0.1173, 0.25, 0.4213], ["O", "4c", 0.2736, 0.25, 0.5666], ["O", "4c", 0.3865, 0.25, 0.1687], ["O", "8d", 0.0963, 0.0258, 0.2623], ["O", "8d", 0.1443, 0.5266, 0.919]], "relaxed_in": "r²SCAN", "starting_structure": "a measured one from the Crystallography Open Database"}, "values": {"band_gap_eV": 6.97, "gap_type": "direct", "valence_top_at": "Γ", "conduction_bottom_at": "Γ", "least_direct_gap_eV": 6.97, "band_gap_with_spin_orbit_eV": 6.97}, "ground_state": {"method": "r²SCAN", "program": "dft", "energy_above_hull_meV_per_atom": 0, "band_gap_eV": 5.9, "magnetic_order": "none"}, "notes_on_the_results": {"notes": ["Spin–orbit coupling doesn't change the gap in r²SCAN on this structure, and so is taken not to change HSE06's.", "The remaining notes are on the crystal's structure and ground state.", "Learned potentials relaxed some other structures of this formula and put them higher, and DFT didn't calculate them, so one may still be lower."], "on_the_method": {"known_error": "In our tests on 19 crystals other than halides to which it gave over 6 eV, HSE06 missed the measured gap, mostly an edge of absorption, by 0.65 eV on average, and was usually too narrow."}}, "run_times": {"this_property": ["HSE06 single point (44 atoms, 8 k-points): 15 s on 32 vCPUs (AMD EPYC).", "r²SCAN+SOC single point with band energies (44 atoms, 16 k-points, with a search for the band edges over many further k-points): 43 s on 16 vCPUs (AMD EPYC).", "Together these used 19 vCPU-minutes.", "Of these, the runs added for a study of the band edges with spin–orbit coupling (methods run: r²SCAN+SOC) used 11 vCPU-minutes.", "A calculation may also rest on runs that weren't added for it."]}}